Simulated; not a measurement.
{"formula": "Cd4BeSe5", "space_group": "I-4", "property": "relaxed structure and formation energy", "method": {"name": "r²SCAN+rVV10", "program": "dft", "known_error": "On compounds with a large volume per atom in our tests, it missed measured formation enthalpies by 0.06 eV per atom and volumes by 1.7% on average. Its competing phases and elements may have used any of our builds. Put on one zero, their energies agreed within 0.13 meV per atom in nine of ten, but about one magnetic run in fifty ended in another state."}, "notes": ["A learned potential took the relaxation's first steps, and DFT finished it. No distortion of lower symmetry was looked for, except any that an order of spins or orbitals brings, so the crystal may be unstable against one.", "The hull is built from a list of measured and predicted phases of these elements, in the same method. Most of those were relaxed by a learned potential and then loosely by DFT, which in a few left the potential's cell as it was.", "A label such as Se1 counts that element's sites, in the structure's order.", "The formation energy is relative to hcp Cd, hcp Be and trigonal Se.", "Our list of phases has no other structure of this formula, so none was compared.", "The gap in r²SCAN+rVV10 is typically 20 to 30% too narrow, by our tests."], "structure": {"cell": {"a": 9.291, "c": 5.929}, "sites": [["Cd", "8g", 0.1036, 0.2903, 0.4995], ["Be", "2a", 0, 0, 0], ["Se", "2c", 0, 0.5, 0.25], ["Se", "8g", 0.085, 0.8198, 0.7844]], "relaxed_in": "r²SCAN+rVV10", "before_relaxation": {"source": "a calculated one, made by putting other elements into a structure from the Materials Project or the Crystallography Open Database and relaxing it with the learned potential PET-OMat", "space_group": "I-4", "cell": {"a": 9.458, "c": 5.989}, "sites": [["Cd", "8g", 0.104, 0.291, 0.4997], ["Be", "2a", 0, 0, 0], ["Se", "2c", 0, 0.5, 0.25], ["Se", "8g", 0.0844, 0.8207, 0.7845]]}}, "values": {"formation_energy_eV_per_atom": -0.755, "energy_above_hull_meV_per_atom": 15, "cohesive_energy_eV_per_atom": 3.03, "band_gap_eV": 1.48, "gap_is_direct": true, "least_direct_gap_eV": 1.48, "density_g_per_cm3": 5.54, "volume_Å3_per_atom": 25.59, "magnetic_order": "none", "dimensions_of_bonding": 3, "is_polar": false, "nearest_neighbours_Å": {"Be–Se": 2.25, "Cd–Se": 2.63}, "neighbours": {"Cd": "4 Se (1 at 2.63, 2 at 2.64 and 1 at 2.65 Å) [CdSe₄ tetrahedron, angles 103 to 115°]", "Be": "4 Se at 2.25 Å [BeSe₄ tetrahedron]", "Se1": "4 Cd at 2.63 Å", "Se2": "1 Be at 2.25 Å and 3 Cd (2 at 2.64 and 1 at 2.65 Å)"}, "lowest_mixture_of_other_formulas": [{"formula": "CdSe", "space_group": "P6_3mc", "share_of_atoms": 0.8, "formation_energy_eV_per_atom": -0.726, "structure_is_from": "the Materials Project"}, {"formula": "BeSe", "space_group": "F-43m", "share_of_atoms": 0.2, "formation_energy_eV_per_atom": -0.943, "structure_is_from": "the Materials Project"}], "energy_above_that_mixture_meV_per_atom": 15}, "notes_on_the_results": {"notes": ["Through its 4 Se, Cd shares corners with 9 Cd (Cd–Se–Cd 100 to 112°) and 3 Be. Through its 4 Se, Be shares corners with 12 Cd.", "No moments survive from a start with parallel spins.", "The band gap is direct, at Γ."]}, "run_times": {"relaxation_and_ground_state": ["The learned potential PET-MAD, first guess at the structure, which DFT may not use (10 atoms): 10 s on 4 vCPUs (AMD EPYC).", "r²SCAN+rVV10 single point, 2 runs (10 atoms): 14 s (32 k-points, spin-polarised) and 21 s (160 k-points) on 4 vCPUs (AMD EPYC).", "r²SCAN+rVV10 relaxation (10 atoms, 32 k-points, 4 steps): 16 s on 4 vCPUs (AMD EPYC).", "r²SCAN+rVV10 single point with band energies, 2 runs (10 atoms, 32 k-points): 8 s (bands at 3 k-points) and 20 s (bands at 42 k-points) on 4 vCPUs (AMD EPYC).", "Together these used 5.9 vCPU-minutes."]}}